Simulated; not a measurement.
{"film": "Rh", "face": "Rh(100)", "precursor": "Rh(C2H4)2(acac)", "co_reactants": ["Si2H6"], "abbreviations": {"Hacac": "acetylacetone (enol), C5H8O2", "acac": "acetylacetonate, C5H7O2"}, "about": "A calculated cycle of thermal atomic layer deposition (ALD), in growth on one face of the film itself, so it says nothing of nucleation on another material. Its values are calculated, and use a measurement only where they say so. The precursor and the process may never have been tried, and volatility wasn't calculated. * marks an adsorbed species, (g) a gas and (s) a solid. Formulas show which atoms are joined, and no multiple bonds.", "caveat": "In rev-vdW-DF2's tests of this slab with Cl, CO and an adatom, a finer k-mesh than the energies' moved an energy of adsorption by up to 0.01 eV (0.6%), a wider cell (where the site was the same) by 0.007 eV (0.4%), and more held layers by 0.02 eV (1.1%), where the percentages are of those energies' mean size.", "series": ["Thermal ALD on Rh(100) with Si2H6, in which the metal's precursor changes", "Thermal ALD on Rh(100) from Rh(C2H4)2(acac), in which the co-reactant changes", "Thermal ALD from Rh(C2H4)2(acac) and Si2H6, in which the film or its face changes"], "conditions": "Rh(C2H4)2(acac) at 10 Pa for 2 s, then Si2H6 at 100 Pa for 10 s, each followed by 5 s in vacuum.", "method": {"slab": "The slab was cut from the crystal at rev-vdW-DF2's lattice (a = 3.811 Å), and is 7.6 Å thick, with its lowest 60% of atoms held. In rev-vdW-DF2 its surface energy is 14% above that of the lowest face that was tried, (111).", "dft": "Plane-wave PAW DFT in our DFT code. Each adsorbed fragment and each step was calculated alone on a slab about 11 to 14 Å wide. Learned potentials proposed poses and paths, and rev-vdW-DF2 gave the structures and the adsorbates' harmonic vibrations. r²SCAN+rVV10, optB88-vdW and RPBE are single points on those. optB88-vdW is close kin to rev-vdW-DF2, so their agreement shows little. RPBE has no dispersion, and can leave a molecule unbound on those structures, which acts as a false barrier to its landing, so its kinetics means little for bulky precursors.", "network": "The steps were listed by rule: the loss of each ligand, the scissions of small fragments, chosen transfers of H and of ligands, and the ways to volatile products. A step outside that list may be faster. A metal complex or silane that any of our cycles doses is taken only in the pose in which it lands, even where a step makes it on the face. Some have a form that is lower by 0.2 to about 2 eV, so such a step can be far too slow. A larger ligand breaks down only by the one or two routes that a rough search with the learned potential PET-MAD found easiest, and takes H in one order. That choice matters: for one Ru precursor, adding other cycles' carbon fragments cut the growth 7 to 600 times, and the precursor's own deposition thousands of times.", "rates": "Harmonic transition-state theory, on the adsorbates' own modes less a saddle's lowest, with those under 50 cm⁻¹ raised to that, and ideal gases with their full entropy. There's no tunnelling, and equivalent paths count once. Diffusion and a molecule's landing in its adsorbed state are assumed to have no barrier. An atom joins or leaves a solid, with no barrier, as a bare adatom. On a flat face a lone one usually lies well above the solid, so the last ligand may leave more easily at a real step or island. A metal atom can also do so with one of the face's O, as at a kink, and in a further run with one halogen. Either can give etching, which may or may not be real. Where DFT's layers of a compound film's own elements, or of Al or Zn, gather into islands, atoms also pass straight between those and the solids, which can speed etching as well as growth, though a step's values are a lone adatom's. Other atoms first have to leave theirs.", "simulation": "Our own mean-field rate equations, with 15 sites a nm² and nothing fitted to measurements, ran from the clean face for up to 100 cycles. Residues can go on building up for thousands, so even a growth that isn't marked as still changing may later fall, or stop. By-products never return, one with a metal, Si or B but no C or H leaves no faster than its vapour pressure in that functional allows (where it isn't also a reactant, and the calculated solids and 100 Pa of O2 can make it up; RPBE's is often many powers of ten above the others', and can give false etching), and the face keeps its structure. In a cycle, residues stay on top and block the face, and a solid that their chemical potentials favour is only noted. The precursor was also run by itself, on the steps that all its cycles on this face share, and once more with its metal's carbides, nitrides, oxides and phosphides free to grow and one atomic layer of the film within reach. Any carbon of its own can also become graphite, with no barrier, in a third such run, and in no other. In those three its own O, and its N except on a nitride, are crowded as its other fragments are. No other solid has a surface of its own, so the model can miss the growth of an oxide that ends a real window. The cycles ended sooner only where they repeated exactly, or were very slow to integrate. Any others are marked as still changing if their deposit varied by over 5% plus 0.005 atoms a nm² in the last 30, unless they swing. A swing's mean can depend on the time steps. Si or B that nothing takes up stays adsorbed, so its dose limits itself by assumption. Bare foreign adatoms that are under 1e-20 a site name no solid, unless the face also holds islands of them, or bare carbon chains.", "crowding": "A fragment's binding weakens as in DFT's layers of it, or of one with the same two or more atoms other than H, and steeply beyond the densest, which a small cell can make too sharp for a large ligand. Any other, and NH3, is raised by the layer's spreading pressure times its van der Waals footprint, and if it's volatile by at most its binding. Any attraction in DFT's layers is left out, unless single atoms gather into islands. A gas with a calculated vapour pressure counts as volatile above 1e-4 Pa, a sharp switch that can itself start or stop the growth. Only this cycle's own layers lend their curves, so another cycle on this face may crowd the same fragment differently. A molecule that may lie on top of the layer takes almost no room, so one that evaporates slowly can pile up past a layer. A metal complex's saddle is raised as its reactants are, and any other by the mean of its two sides. There are no hydrogen bonds between unlike species, so NH3 and H2O are hindered too much. In 5678 of our rev-vdW-DF2 calculations of a fragment or a saddle in a layer of another, made after this rule was chosen, the mean rise was 0.52 eV, and 0.80 eV by this rule, whose mean error was 0.50 eV (77% of the rises' mean size). 40% of those layers were of O, CO, Cl or F, and 75% on pure metals. A full layer can jam, since a step's products need their whole size in it, which can give a false lack of growth. Growth can be very sensitive to those sizes: making one residue 7% smaller cut one cycle's a hundredfold, and giving fragments that differ only in H their own sizes, in place of one, moved some onsets by over 200 K, in several functionals alike. The model also assumes that H crowds only H, that bare metal atoms crowd only each other, that a co-reactant's own O, N, halogen, Si, B, Al or Zn species crowd only each other (but for O beside a halide or oxide precursor), and that all the rest crowd each other. In DFT's layers those groups do crowd each other. The assumption stands in for a real layer's defects and for reactions on top of it, so the groups' amounts can add up to more than a real face holds. One further run has a single group. Where a layer was calculated in two cells, and its lone fragment binds more strongly in the wider one than in the narrower, that gain is left out, as is any smaller repulsion."}, "checks_against_measurements": ["This model missed our pass mark against published processes (70% of each outcome right, and temperatures within 50 K, better than guessing their median and 75% in order). So did an earlier version, whose cases guided its changes. It ran at its own doses, on flat faces, and is fitted to no case, but wasn't built blind to any. Growth counted, self-limited or not, at any temperature that the paper tried, unless one foreign solid stayed favoured. The figures are rev-vdW-DF2's. Its new cases are too few for a pass. Of 6 processes that grew the metal, it grew it in 3, but all of those are just old cases with one more dose. In 6 that grew an oxide or a nitride, it grew no metal, but nothing else either. For 7 precursors, its temperatures of decomposition were a mean 219 K from the published ones (42% of the absolute temperature; +162 K with its sign), or 120 K (23%; +40 K) if their carbon can become graphite, against 85 K for guessing their median. Many of the published ones are only upper bounds, and one is disputed. On the old cases, which are no test of the changes, it grew the metal in 19 of the 24 that did (RPBE in 4, and rev-vdW-DF2 in 2 if every adsorbate crowds every other), and wrongly in 3 of the 11 that didn't. It was off by 78 K (16%; +58 K) in 18 lowest reported temperatures of growth, against 47 K for guessing, and by 267 K (50%; +255 K) in 8 of decomposition, or 126 K (24%; +37 K) with graphite, against 86 K. Temperatures outside 50 to 650 °C count as those ends, and without graphite 9 of the 15 precursors didn't decompose below 650 °C. Most of the processes that grew the metal burn the ligands of Ru, Rh or Ir, and none confirms the model's growth from a chloride, or of a silicide or an aluminide.", "The model also missed our pass mark on published processes for Co, Cu, Ni, Pt, W and four nitrides, with no silicide or aluminide among them. They were listed beforehand, but the model was then changed after runs on closely related cycles, and a few weren't calculated. In rev-vdW-DF2 it grew the metal in 13 of 15 that did (7 if every adsorbate crowds every other, and 4 in RPBE), though two of those were only a Cu precursor's own decomposition. The count stayed at 13 until more of nitrogen's steps were added, which made it 14, but that came after these results had been seen, so the gain is no test. It grew the metal in just 2 of 12 more that had been set aside as poorer tests. It grew a conducting nitride in 2 of 10 that did, and only from 450 °C. Of 28 that gave an oxide, another nitride or nothing, it wrongly grew the conductor in 11 (4 with that crowding), and nothing in 14. With O₂ or O₃ as the only co-reactant, all 12 processes of Co, Cu, Ni and W really gave oxides, but it gave the metal in 7. It was off by a mean 122 K (23% of the absolute temperature; +89 K with its sign) in 11 lowest reported temperatures of growth, most of all on the nitrides, against 79 K for guessing their median. In 11 temperatures of decomposition, many only bounds and none on Cu or Ni, it was off by 264 K (51%; +264 K), or 135 K (26%; +84 K) with graphite, against 66 K. Those figures count as 650 °C the 2 that didn't grow below that, and the 7 that didn't decompose (1 with graphite).", "Against the tabulated enthalpies of 26 whole reactions of 12 precursors (halides, carbonyls and RuO₄), for each molecule of precursor, the mean absolute error was 1.57 eV (47% of the mean size) in rev-vdW-DF2, 1.59 (47%) in r²SCAN+rVV10, 1.94 (57%) in optB88-vdW and 1.76 (52%) in RPBE. Every one was too far uphill in every method, so the methods' spread doesn't show this error. VASP repeated three of them in all but RPBE, and was a further 0.05 to 0.36 eV uphill (2% to 13% of the error). In rev-vdW-DF2, 93 differences between them of over 0.3 eV (5.1 on average) were 15% off, and 95% had the right sign. So rev-vdW-DF2 missed our pass mark (0.5 eV and 15%). For 3 that burn two precursors' ligands, the mean absolute error was 5.53 eV (8.9% of the mean size) in rev-vdW-DF2, 4.46 (7.1%) in r²SCAN+rVV10, 5.67 (9.1%) in optB88-vdW and 4.88 (7.8%) in RPBE. So rev-vdW-DF2 missed our pass mark (the same).", "Against 15 barriers of small molecules on Ru, Rh, Ir and NiAl, derived from measurements (three are those of functionals that match molecular beams, one of them RPBE), the mean absolute error was 0.41 eV (46% of the mean size) in rev-vdW-DF2, 0.50 (55%) in r²SCAN+rVV10, 0.35 (39%) in optB88-vdW and 0.16 (18%) in RPBE. On average rev-vdW-DF2 put the 7 from the gas 0.56 eV (77%) too low, the 5 splittings on the surface 0.29 eV (31%) too low and the 3 recombinations 0.28 eV (22%) too high. In rev-vdW-DF2, 29 differences between them of over 0.2 eV (0.87 on average) were 58% off, and 86% had the right sign. So rev-vdW-DF2 missed our pass mark (0.2 eV and 25%, with differences under 50% off and 85% right in sign). RPBE met it. Trends between faces are barely tested. No measured case had a halogen, a precursor or a large ligand, or was on Mo or a silicide.", "Against 9 binding energies of H, O and small molecules on Ru, Rh and Ir, derived from measurements, the mean absolute error was 0.33 eV (29% of the mean size) in rev-vdW-DF2, 0.49 (43%) in r²SCAN+rVV10, 0.33 (29%) in optB88-vdW and 0.29 (25%) in RPBE. In rev-vdW-DF2, all of them were too strong. RPBE's error is mostly that of NH₃ and two alkanes, which it binds too weakly or not at all. In rev-vdW-DF2, 7 differences between them of over 0.2 eV (0.61 on average) were 25% off, and 100% had the right sign. So rev-vdW-DF2 missed our pass mark (0.2 eV and 25%, with differences under 50% off and 85% right in sign). Trends between faces are barely tested. No measured case had a halogen, a precursor or a large ligand, or was on Mo or a compound."], "this_network": {"fragments": 68, "steps": {"with a saddle": 88, "with no saddle on their lowest proposed path": 2, "with an estimated top": 2, "dropped, since a fragment of theirs falls apart by itself": 6}, "layers": 14}, "how_steps_are_given": "Each functional's list is the reaction energy and the barrier (electronic, in eV), and log10 of the rate constant per second at 200, 300 and 400 °C. All are for the bare face, and count from reactants that lie apart, so crowding changes them. A rate is the constant times each reactant's coverage, and a landing's is for one site at its dose's pressure. The bonds and the prefactor are rev-vdW-DF2's, and the prefactor goes with the electronic barrier at 300 °C. The lists of fastest steps rank only scissions, chosen transfers and desorption, and not additions or most other reverse steps, which may be faster.", "cycle": {"simulation": "rev-vdW-DF2's at 400 °C", "outcome": "no growth of Rh, with solid RhSi favoured", "route": "A closed route for one unit of film, which doesn't run at any useful rate. It's pieced together from the commonest steps in any of that simulation's cycles, with a preference for taking up a co-reactant and for ordinary by-products. On balance this route takes up no Si2H6.", "net": {"reaction": "Rh(C2H4)2(acac)(g) → Rh(s) + 2 C2H4(g) + 3/2 C2H2(g) + 2 CO(g) + 2 H2(g)", "electronic energy, and free energy at 200, 300 and 400 °C with each gas at 1 bar, in eV": {"rev-vdW-DF2": [6.88, 1.45, 0.49, -0.47], "r²SCAN+rVV10": [7.59, 2.17, 1.2, 0.24], "optB88-vdW": [6.7, 1.27, 0.31, -0.65], "RPBE": [5.82, 0.39, -0.57, -1.53]}, "agreement": "The functionals disagree on the sign at 300 °C, where they differ by up to 1.77 eV, or 275% of its mean size.", "by_other_methods": {"about": "Enthalpy at 298 K, partly from measurement. The gases and the solid's free atoms are in each method, in Gaussians, with rev-vdW-DF2's vibrations. The atoms condense by their elements' measured enthalpies of sublimation (CRC Handbook, 2000), and a compound forms from its elements in rev-vdW-DF2. It has no spin–orbit coupling, whose lowering of a heavy atom would put deposition further downhill. No rate or simulation uses it. Against the tabulated enthalpies of 12 reductions of gaseous halides and oxides by H₂, the mean absolute error was 0.46 eV (20% of the mean size) in ωB97M-V, 0.55 (23%) in ωB97M(2) and 0.35 (15%) in CCSD(T). So ωB97M-V missed our pass mark (0.5 eV and 15%). On the 26 reactions by which the slabs' methods were checked, the mean absolute error was 0.72 eV (21% of the mean size) in ωB97M-V, 0.85 (25%) in ωB97M(2) and 0.32 (9.4%) in CCSD(T). On the 3 that burn ligands, the mean absolute error was 1.68 eV (2.7% of the mean size) in ωB97M-V, 1.68 (2.7%) in ωB97M(2) and 0.32 (2.1%) in CCSD(T) (on the 1 that gave a value). No scored case had Rh or Ir.", "enthalpy_at_25_°C_eV": {"CCSD(T)": 4.93, "ωB97M-V": 4.9, "ωB97M(2)": 5.31}}}, "doses": [{"dose": "Rh(C2H4)2(acac)", "sum": "Rh(C2H4)2(acac)(g) → Rh(s) + 2 C2H4(g) + 3/2 C2H2(g) + 2 CO(g) + 2 H2(g)", "steps": [{"step": "Rh(C2H4)2(acac)(g) → Rh(C2H4)2(acac)*", "rev-vdW-DF2": [-3.04, 0.0, 3.7, 3.7, 3.6], "r²SCAN+rVV10": [-3.74, 0.0, 3.7, 3.7, 3.6], "optB88-vdW": [-2.97, 0.0, 3.7, 3.7, 3.6], "RPBE": [-0.08, 0.0, -2.0, -2.2, -2.3]}, {"step": "Rh(C2H4)2(acac)* → Rh(C2H4)(acac)* + C2H4*", "note": "Its top is the highest of several saddles.", "rev-vdW-DF2": [-0.91, 0.12, 11.8, 12.0, 12.2], "r²SCAN+rVV10": [-0.93, 0.16, 11.4, 11.7, 11.9], "optB88-vdW": [-0.92, 0.1, 12.0, 12.2, 12.4], "RPBE": [-1.07, 0.14, 11.7, 11.9, 12.1], "bonds_at_the_saddle": "Rh–C 2.13 Å", "log10_prefactor": 13.1}, {"step": "Rh(C2H4)(acac)* → Rh(C2H4)* + acac*", "rev-vdW-DF2": [0.17, 0.47, 8.1, 9.0, 9.6], "r²SCAN+rVV10": [0.22, 0.44, 8.4, 9.2, 9.8], "optB88-vdW": [0.16, 0.46, 8.3, 9.1, 9.7], "RPBE": [-0.02, 0.5, 7.7, 8.7, 9.3], "bonds_at_the_saddle": "Rh–O 2.85 Å", "log10_prefactor": 13.1}, {"step": "acac* → CH3C(O)CHC(CH2)O* + H*", "rev-vdW-DF2": [-0.43, 0.29, 10.1, 10.4, 10.6], "r²SCAN+rVV10": [-0.61, 0.18, 11.2, 11.3, 11.4], "optB88-vdW": [-0.36, 0.39, 9.0, 9.5, 9.8], "RPBE": [-0.03, 0.65, 6.2, 7.2, 7.9], "bonds_at_the_saddle": "C–H 1.43 Å", "log10_prefactor": 12.9}, {"step": "CH3C(O)CHC(CH2)O* → CH2C(O)CHC(CH2)O* + H*", "rev-vdW-DF2": [-0.44, 0.26, 11.3, 11.6, 11.8], "r²SCAN+rVV10": [-0.57, 0.2, 12.0, 12.2, 12.3], "optB88-vdW": [-0.39, 0.34, 10.5, 10.9, 11.2], "RPBE": [-0.29, 0.38, 10.1, 10.6, 10.9], "bonds_at_the_saddle": "C–H 1.41 Å", "log10_prefactor": 13.9}, {"step": "CH2C(O)CHC(CH2)O* → CH2C(O)CHC(CH)O* + H*", "rev-vdW-DF2": [0.24, 0.77, 6.3, 7.6, 8.4], "r²SCAN+rVV10": [0.24, 0.81, 6.0, 7.2, 8.1], "optB88-vdW": [0.32, 0.86, 5.4, 6.8, 7.8], "RPBE": [0.25, 0.78, 6.3, 7.5, 8.4], "bonds_at_the_saddle": "C–H 1.61 Å", "log10_prefactor": 14.3}, {"step": "CH2C(O)CHC(CH)O* → CH2C(O)CHC(C)O* + H*", "rev-vdW-DF2": [-0.04, 0.64, 8.2, 9.2, 9.9], "r²SCAN+rVV10": [-0.04, 0.69, 7.6, 8.7, 9.5], "optB88-vdW": [0.03, 0.71, 7.4, 8.6, 9.4], "RPBE": [-0.2, 0.48, 9.8, 10.6, 11.1], "bonds_at_the_saddle": "C–H 1.42 Å", "log10_prefactor": 14.8}, {"step": "CH2C(O)CHC(C)O* → CH2C(O)CHCO* + C*", "rev-vdW-DF2": [-1.03, 0.89, 4.2, 5.8, 6.9], "r²SCAN+rVV10": [-1.3, 0.89, 4.2, 5.8, 6.9], "optB88-vdW": [-0.93, 0.95, 3.6, 5.3, 6.5], "RPBE": [-0.67, 1.0, 3.0, 4.8, 6.1], "bonds_at_the_saddle": "C–C 1.82 Å", "log10_prefactor": 13.6}, {"step": "CH2C(O)CHCO* → CHC(O)CHCO* + H*", "rev-vdW-DF2": [0.38, 0.96, 4.5, 6.1, 7.2], "r²SCAN+rVV10": [0.39, 1.02, 3.9, 5.6, 6.7], "optB88-vdW": [0.45, 1.05, 3.6, 5.3, 6.5], "RPBE": [0.35, 0.94, 4.8, 6.3, 7.3], "bonds_at_the_saddle": "C–H 1.59 Å", "log10_prefactor": 14.5}, {"step": "CHC(O)CHCO* → CC(O)CHCO* + H*", "rev-vdW-DF2": [0.04, 0.68, 7.7, 8.8, 9.6], "r²SCAN+rVV10": [0.02, 0.72, 7.3, 8.5, 9.3], "optB88-vdW": [0.1, 0.74, 7.0, 8.3, 9.1], "RPBE": [-0.12, 0.53, 9.3, 10.1, 10.7], "bonds_at_the_saddle": "C–H 1.46 Å", "log10_prefactor": 14.8}, {"step": "CC(O)CHCO* → OCCHCO* + C*", "rev-vdW-DF2": [-0.56, 0.8, 5.5, 7.0, 8.0], "r²SCAN+rVV10": [-0.67, 0.82, 5.3, 6.8, 7.9], "optB88-vdW": [-0.52, 0.84, 5.2, 6.7, 7.8], "RPBE": [-0.46, 0.9, 4.5, 6.1, 7.3], "bonds_at_the_saddle": "C–C 2.14 Å", "log10_prefactor": 14.0}, {"step": "OCCHCO* → CHCO* + CO*", "rev-vdW-DF2": [-0.97, 0.23, 11.4, 11.8, 12.1], "r²SCAN+rVV10": [-0.96, 0.31, 10.6, 11.2, 11.5], "optB88-vdW": [-0.96, 0.26, 11.1, 11.6, 11.9], "RPBE": [-1.18, 0.07, 13.0, 13.1, 13.1], "bonds_at_the_saddle": "C–C 1.78 Å", "log10_prefactor": 13.9}, {"step": "Rh(C2H4)* → Rh* + C2H4*", "rev-vdW-DF2": [0.1, 8.7, 9.4, 9.8], "r²SCAN+rVV10": [0.07, 0.32, 9.3, 9.8, 10.2], "optB88-vdW": [0.1, 0.38, 8.6, 9.3, 9.7], "RPBE": [0.33, 0.65, 5.8, 6.9, 7.7], "bonds_at_the_saddle": "Rh–C 3.19 Å", "log10_prefactor": 12.6}, {"step": "CHCO* → CO* + CH*", "rev-vdW-DF2": [-1.21, 0.3, 10.0, 10.5, 10.9], "r²SCAN+rVV10": [-1.34, 0.27, 10.3, 10.7, 11.1], "optB88-vdW": [-1.17, 0.36, 9.4, 10.0, 10.4], "RPBE": [-1.23, 0.3, 10.0, 10.5, 10.8], "bonds_at_the_saddle": "C–C 1.59 Å", "log10_prefactor": 13.1}, {"step": "C2H4* → C2H4(g)", "times": "2", "rev-vdW-DF2": [1.43, 1.43, 1.3, 3.9, 5.6], "r²SCAN+rVV10": [1.67, 1.67, -1.2, 1.8, 3.9], "optB88-vdW": [1.4, 1.4, 1.7, 4.2, 5.9], "RPBE": [0.66, 0.66, 9.5, 10.6, 11.4], "log10_prefactor": 16.5}, {"step": "CO* → CO(g)", "times": "2", "rev-vdW-DF2": [2.12, 2.12, -6.1, -2.3, 0.3], "r²SCAN+rVV10": [2.33, 2.33, -8.4, -4.2, -1.3], "optB88-vdW": [2.06, 2.06, -5.5, -1.8, 0.7], "RPBE": [1.66, 1.66, -1.3, 1.7, 3.7], "log10_prefactor": 16.3}, {"step": "CH* → C* + H*", "rev-vdW-DF2": [-0.2, 0.64, 7.6, 8.6, 9.3], "r²SCAN+rVV10": [-0.31, 0.61, 8.0, 9.0, 9.6], "optB88-vdW": [-0.14, 0.74, 6.7, 7.8, 8.7], "RPBE": [-0.11, 0.73, 6.7, 7.9, 8.7], "bonds_at_the_saddle": "C–H 1.39 Å", "log10_prefactor": 14.3}, {"step": "2 C* → C2*", "times": "3/2", "rev-vdW-DF2": [1.88, 2.67, -15.5, -10.6, -7.1], "r²SCAN+rVV10": [2.01, 2.8, -16.9, -11.7, -8.0], "optB88-vdW": [1.68, 2.59, -14.7, -9.9, -6.5], "RPBE": [1.75, 2.6, -14.7, -9.9, -6.5], "bonds_at_the_saddle": "C–C 1.80 Å", "log10_prefactor": 12.9}, {"step": "C2* + H* → CHC*", "times": "3/2", "rev-vdW-DF2": [-0.84, 0.66, 5.7, 6.9, 7.8], "r²SCAN+rVV10": [-0.73, 0.76, 4.6, 6.1, 7.1], "optB88-vdW": [-0.82, 0.67, 5.6, 6.8, 7.7], "RPBE": [-0.9, 0.65, 5.8, 7.0, 7.8], "bonds_at_the_saddle": "C–H 1.63 Å", "log10_prefactor": 12.7}, {"step": "CHC* + H* → C2H2*", "times": "3/2", "rev-vdW-DF2": [-0.09, 0.69, 5.5, 6.8, 7.7], "r²SCAN+rVV10": [0.01, 0.76, 4.8, 6.2, 7.2], "optB88-vdW": [-0.17, 0.69, 5.4, 6.7, 7.7], "RPBE": [-0.16, 0.68, 5.6, 6.9, 7.8], "bonds_at_the_saddle": "C–H 1.54 Å", "log10_prefactor": 12.8}, {"step": "C2H2* → C2H2(g)", "times": "3/2", "rev-vdW-DF2": [3.34, 3.34, -18.3, -12.1, -7.8], "r²SCAN+rVV10": [3.66, 3.66, -21.6, -14.9, -10.2], "optB88-vdW": [3.2, 3.2, -16.8, -10.9, -6.8], "RPBE": [2.56, 2.56, -9.9, -5.3, -2.0], "log10_prefactor": 17.2}, {"step": "2 H* → H2*, with no saddle by assumption", "times": "2", "note": "Many starts of H2* fell apart as they relaxed on the learned potential PET-MAD, so the simulation lets it split and rejoin with no saddle, beside any path that has one. DFT didn't test that.", "reaction_energy_eV": {"rev-vdW-DF2": 0.99, "r²SCAN+rVV10": 1.2, "optB88-vdW": 0.89, "RPBE": 0.8}}, {"step": "H2* → H2(g)", "times": "2", "rev-vdW-DF2": [0.05, 0.05, 11.3, 11.2, 11.2], "r²SCAN+rVV10": [0.08, 0.08, 11.0, 11.0, 11.0], "optB88-vdW": [0.07, 0.07, 11.1, 11.1, 11.1], "RPBE": [-0.05, 0.0, 12.4, 12.1, 11.9], "log10_prefactor": 11.7}, {"step": "Rh* → Rh(s)", "reaction_energy_eV": {"rev-vdW-DF2": -0.83, "r²SCAN+rVV10": -0.84, "optB88-vdW": -0.76, "RPBE": -0.67}}]}]}, "competing_reactions": {"fastest_steps_of_each_reactant_and_ligand": {"Rh(C2H4)2(acac)*": [{"step": "Rh(C2H4)2(acac)* → Rh(C2H4)(acac)* + C2H4*", "values": "as above"}, {"step": "Rh(C2H4)2(acac)* → Rh(CH3C(O)CHC(CH2)O)(C2H4)2* + H*", "rev-vdW-DF2": [-0.5, 0.56, 8.1, 8.9, 9.5], "r²SCAN+rVV10": [-0.6, 0.5, 8.8, 9.4, 9.9], "optB88-vdW": [-0.47, 0.63, 7.3, 8.3, 8.9], "RPBE": [-0.35, 0.7, 6.7, 7.7, 8.5], "bonds_at_the_saddle": "C–H 1.49 Å", "log10_prefactor": 13.8}, {"step": "Rh(C2H4)2(acac)* → Rh(C2H4)2* + acac*", "note": "Its top is the highest of several saddles.", "rev-vdW-DF2": [-0.73, 5.9, 7.3, 8.3], "r²SCAN+rVV10": [-0.75, 0.91, 4.6, 6.3, 7.4], "optB88-vdW": [-0.7, 0.76, 6.3, 7.6, 8.6], "RPBE": [-0.92, 0.54, 8.6, 9.5, 10.2], "bonds_at_the_saddle": "Rh–O 3.25 Å", "log10_prefactor": 14.3}, {"step": "Rh(C2H4)2(acac)* → Rh(C2H4)2(acac)(g)", "rev-vdW-DF2": [3.04, 3.04, -12.9, -7.2, -3.1], "r²SCAN+rVV10": [3.74, 3.74, -20.3, -13.3, -8.4], "optB88-vdW": [2.97, 2.97, -12.1, -6.5, -2.6], "RPBE": [0.08, 0.08, 13.0, 13.1, 13.1], "log10_prefactor": 19.6}], "C2H4*": [{"step": "C2H4* → CH2CH* + H*", "rev-vdW-DF2": [-0.2, 0.38, 10.0, 10.4, 10.7], "r²SCAN+rVV10": [-0.32, 0.3, 10.9, 11.2, 11.4], "optB88-vdW": [-0.06, 0.52, 8.5, 9.2, 9.7], "RPBE": [0.02, 0.57, 8.0, 8.8, 9.3], "bonds_at_the_saddle": "C–H 1.56 Å", "log10_prefactor": 13.8}, {"step": "C2H4* → C2H4(g)", "values": "as above"}, {"step": "C2H4* → 2 CH2*", "rev-vdW-DF2": [0.19, 1.16, 1.0, 3.0, 4.4], "r²SCAN+rVV10": [-0.02, 1.15, 1.1, 3.1, 4.5], "optB88-vdW": [0.45, 1.23, 0.2, 2.4, 3.9], "RPBE": [0.47, 1.29, -0.3, 1.9, 3.5], "bonds_at_the_saddle": "C–C 2.04 Å", "log10_prefactor": 13.2}], "acac*": [{"step": "acac* → CH3C(O)CHC(CH2)O* + H*", "values": "as above"}]}, "the_precursor_alone": {"about": "One dose and purge of the precursor on the clean face at 400 °C, in rev-vdW-DF2's simulation.", "gases_given_off_less_taken_up_per_nm2": {"H2(g)": 9.6, "CO(g)": 2.9, "Rh(C2H4)2(acac)(g)": -1.4, "C2H4(g)": 0.54}, "left_on_each_nm2": {"C*": 8.9}, "one_of_its_routes": "Rh(C2H4)2(acac)(g) → Rh(s) + 2 C2H4(g) + 2 CO(g) + 7/2 H2(g) + 3 C*", "steps": [{"step": "Rh(C2H4)2(acac)(g) → Rh(C2H4)2(acac)*", "values": "as above"}, {"step": "Rh(C2H4)2(acac)* → Rh(C2H4)(acac)* + C2H4*", "values": "as above"}, {"step": "Rh(C2H4)(acac)* → Rh(C2H4)* + acac*", "values": "as above"}, {"step": "acac* → CH3C(O)CHC(CH2)O* + H*", "values": "as above"}, {"step": "CH3C(O)CHC(CH2)O* → CH2C(O)CHC(CH2)O* + H*", "values": "as above"}, {"step": "CH2C(O)CHC(CH2)O* → CH2C(O)CHC(CH)O* + H*", "values": "as above"}, {"step": "CH2C(O)CHC(CH)O* → CH2C(O)CHC(C)O* + H*", "values": "as above"}, {"step": "CH2C(O)CHC(C)O* → CH2C(O)CHCO* + C*", "values": "as above"}, {"step": "CH2C(O)CHCO* → CHC(O)CHCO* + H*", "values": "as above"}, {"step": "CHC(O)CHCO* → CC(O)CHCO* + H*", "values": "as above"}, {"step": "CC(O)CHCO* → OCCHCO* + C*", "values": "as above"}, {"step": "OCCHCO* → CHCO* + CO*", "values": "as above"}, {"step": "Rh(C2H4)* → Rh* + C2H4*", "values": "as above"}, {"step": "CHCO* → CO* + CH*", "values": "as above"}, {"step": "C2H4* → C2H4(g)", "times": "2", "values": "as above"}, {"step": "CO* → CO(g)", "times": "2", "values": "as above"}, {"step": "CH* → C* + H*", "values": "as above"}, {"step": "2 H* → H2*, with no saddle by assumption", "times": "7/2", "values": "as above"}, {"step": "H2* → H2(g)", "times": "7/2", "values": "as above"}, {"step": "Rh* → Rh(s)", "values": "as above"}]}, "by_thermodynamics": {"about": "Each reactant's most favourable overall reaction by itself or with the film, whatever its rate, among the calculated solids and this network's gases, by rev-vdW-DF2's free energy at 300 °C.", "Rh(C2H4)2(acac)": {"reaction": "Rh(C2H4)2(acac)(g) → Rh(s) + 17/4 C(s) + CO2(g) + 15/4 CH4(g)", "electronic energy, and free energy at 200, 300 and 400 °C with each gas at 1 bar, in eV": {"rev-vdW-DF2": [-3.92, -6.36, -6.82, -7.26], "r²SCAN+rVV10": [-3.89, -6.33, -6.79, -7.23], "optB88-vdW": [-3.87, -6.32, -6.78, -7.22], "RPBE": [-3.81, -6.25, -6.71, -7.15]}, "agreement": "The functionals agree on the sign at 300 °C, where they differ by up to 0.11 eV, or 2% of its mean size."}, "Si2H6": {"reaction": "4 Rh(s) + Si2H6(g) → 2 Rh2Si(s) + 3 H2(g)", "electronic energy, and free energy at 200, 300 and 400 °C with each gas at 1 bar, in eV": {"rev-vdW-DF2": [-4.72, -5.75, -5.93, -6.13], "r²SCAN+rVV10": [-5.0, -6.02, -6.21, -6.4], "optB88-vdW": [-4.33, -5.35, -5.54, -5.74], "RPBE": [-4.35, -5.38, -5.56, -5.76]}, "agreement": "The functionals agree on the sign at 300 °C, where they differ by up to 0.67 eV, or 12% of its mean size."}}, "decomposition_in_the_gas": {"method": "Single points in Gaussian bases in our DFT code, on PBE0-D3(BJ) structures, for the single steps that a search with the learned potential OrbMol-v2 found likeliest. Saddles have transition-state theory's rates, and bonds that break without one a ceiling, from rejoining at every collision. The rates are for 10 Pa of the vapour in 100 Pa of N2, and are forward ones alone, so less is lost where the products rejoin. Surfaces, chains and routes of several steps aren't counted, and can be far faster. Against 5 measured rates of silanes' and aluminium alkyls' eliminations at high pressure, the rates were off by a mean factor of 18.1 in ωB97M-V, 19.8 in PBE0-D3(BJ) and 86.0 in r²SCAN-D4. As free-energy barriers, in ωB97M-V, 8 differences between them of over 0.2 eV (0.68 on average) were 29% off, and 100% had the right sign. So ωB97M-V missed our pass mark (tenfold, with differences under 50% off and 85% right in sign). No transition metal's rate was checked, nor the slowing at low pressure. These rates aren't in the simulation.", "Rh(C2H4)2(acac)": {"fastest_at_400_°C": "Rh(C2H4)2(acac) → Rh(C2H4)(acac) + C2H4", "log10 of a ceiling on the calculated channels' forward rate per second at 200, 300 and 400 °C": {"ωB97M-V": [1.4, 4.4, 6.1], "PBE0-D3(BJ)": [0.0, 3.3, 5.5], "r²SCAN-D4": [-1.6, 2.0, 4.5], "ωB97M(2)": [-1.4, 2.2, 4.6], "CCSD(T)": [-1.0, 2.5, 4.9]}}, "Si2H6": {"fastest_at_400_°C": "Si2H6 → SiH4 + SiH2", "doubts": ["Some of these results are doubtful; see the notes after them."], "log10 of the calculated channels' forward rate per second at 200, 300 and 400 °C": {"ωB97M-V": [-7.6, -3.8, -1.2], "PBE0-D3(BJ)": [-9.8, -5.4, -2.5], "r²SCAN-D4": [-9.9, -5.5, -2.6], "ωB97M(2)": [-8.0, -4.1, -1.5], "CCSD(T)": [-8.0, -4.1, -1.5]}, "notes_on_the_results": {"doubts": ["This molecule is one of the check's. At 327 °C and high pressure, ωB97M-V's rate for single molecules is 25 times too fast."]}}}}, "simulated_growth": {"about": "Simulated every 25 °C. Growth is the metal's atoms a nm² in the last cycle, and counts from 0.15. It's unlimited, as in chemical vapour deposition, if it's over 30 or if a dose of the precursor by itself still deposits over a quarter as much after 200 to 1,900 s of it, on the shared steps, which lack any traps or routes that this cycle's add. That deposit may then still be changing, by tenfold or more. What one reactant deposits otherwise is named at about that share, and etching is a net loss of the metal. Such rates assume an endless supply of gas. Self-limited growth needn't be saturated, since the cycle may clear the residues that stop a reactant by itself. A window is where growth is self-limited, the metal's share of the deposit is within 9 at.% of the film's, the precursor doesn't go on depositing with its residues, and no foreign solid is named. One is named only if it's favoured at the end of every dose (in unlimited growth, of the precursor's), among the elements and the incomplete set of compounds, nearly all binary, that were calculated. The face also has to hold over one atom a nm² of each of its foreign elements, even if only in whole ligands, so a solid may be favoured within a window too. Of several, the one that gains most for each of its atoms is named, though another may be more stable. All four functionals put every checked deposition from a halide, a carbonyl or RuO4 too far uphill, by about half of its enthalpy's mean size, so a lack of growth, or etching, may be false even where they agree.", "doubt": "The precursor's carbon has no sink in the model's main runs, so any that stays shuts the face, and limits the growth by assumption. A lack of deposition by the precursor alone, or a window's upper end, is therefore no sign that it's stable. In the other limit, if its carbon can also become graphite with no barrier, which may be too easy, the precursor alone first goes on depositing at 175 °C in rev-vdW-DF2. Only bare C atoms and chains become graphite, so any other fragments can jam the face, and delay that by over 100 K.", "rev-vdW-DF2": {"outcomes": {"50 to 650 °C": "no growth of Rh, with solid RhSi favoured"}, "°C": [100, 150, 200, 250, 300, 350, 400], "Rh in a cycle": [0, 0, 0, 0, 0, 0, 0], "Rh from the precursor alone, with no sink for its carbon": [0, 0, 0, 0, 0, 0, 0], "Rh from the precursor alone, if its residues can form solids, and its carbon graphite, with no barrier": [0.0074, 0.067, 3.6, 60, 470, 2500, 12000], "C left in broken ligands by its first dose": [15, 15, 12, 10, 9.5, 9.2, 8.9], "at_400_°C_where_the_cycles_give_no_growth": {"left_on_each_nm2": {"Si*": 18, "C*": 8.9}, "most_limiting_step": "The face is still slowly filling with C, of which the doses remove less than they bring."}}, "r²SCAN+rVV10": {"outcomes": {"50 to 650 °C": "no growth of Rh, with solid RhSi favoured"}, "°C": [100, 150, 200, 250, 300, 350, 400], "Rh in a cycle": [0, 0, 0, 0, 0, 0, 0], "Rh from the precursor alone, with no sink for its carbon": [0, 0, 0, 0, 0, 0, 0], "Rh from the precursor alone, if its residues can form solids, and its carbon graphite, with no barrier": [0, 0.011, 0.34, 6.9, 88, 840, 4500], "C left in broken ligands by its first dose": [15, 15, 15, 12, 10, 9.4, 9.0], "at_400_°C_where_the_cycles_give_no_growth": {"left_on_each_nm2": {"Si*": 18, "C*": 9.2}, "most_limiting_step": "The face is still slowly filling with C, of which the doses remove less than they bring."}}, "optB88-vdW": {"outcomes": {"50 to 650 °C": "no growth of Rh, with solid RhSi favoured"}, "°C": [100, 150, 200, 250, 300, 350, 400], "Rh in a cycle": [0, 0, 0, 0, 0, 0, 0], "Rh from the precursor alone, with no sink for its carbon": [0, 0, 0, 0, 0, 0, 0], "Rh from the precursor alone, if its residues can form solids, and its carbon graphite, with no barrier": [0.0072, 0.27, 6.8, 160, 1400, 8300, 35000], "C left in broken ligands by its first dose": [15, 15, 12, 11, 10, 9.4, 9.0], "at_400_°C_where_the_cycles_give_no_growth": {"left_on_each_nm2": {"Si*": 17, "C*": 9.0}, "most_limiting_step": "The face is still slowly filling with C, of which the doses remove less than they bring."}}, "RPBE": {"outcomes": {"50 to 650 °C": "no growth of Rh, with solid RhSi favoured"}, "°C": [100, 150, 200, 250, 300, 350, 400], "Rh in a cycle": [0, 0, 0, 0, 0, 0, 0], "Rh from the precursor alone, with no sink for its carbon": [0, 0, 0, 0, 0, 0, 0], "Rh from the precursor alone, if its residues can form solids, and its carbon graphite, with no barrier": [0, 0, 0, 0, 0, 0, 0], "C left in broken ligands by its first dose": [0.1, 0.082, 0.064, 0.041, 0.039, 0.039, 0.039], "at_400_°C_where_the_cycles_give_no_growth": {"left_on_each_nm2": {"Si*": 17, "C*": 1.6}, "most_limiting_step": "The face is still slowly filling with C, of which the doses remove less than they bring."}}, "rev-vdW-DF2, if every adsorbate crowds every other": {"50 to 350 °C": "no growth of Rh, with solid C favoured", "375 to 650 °C": "no growth of Rh, with solid RhSi favoured"}}, "one_simulated_cycle": {"about": "Cycle 100 of rev-vdW-DF2's simulation at 400 °C, on each nm². Only the largest amounts are given.", "doses": [{"dose": "Rh(C2H4)2(acac)", "gases_given_off_less_taken_up": {}, "left_after_its_purge": {"Si*": 18, "C*": 8.9}}, {"dose": "Si2H6", "gases_given_off_less_taken_up": {}, "left_after_its_purge": {"Si*": 18, "C*": 8.9}}]}, "simulated_window_up_to_400_°C": {"rev-vdW-DF2": "none", "r²SCAN+rVV10": "none", "optB88-vdW": "none", "RPBE": "none", "agreement": "No functional has one.", "rev-vdW-DF2, if every adsorbate crowds every other": "none"}}